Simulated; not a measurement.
{"formula": "Mg2Rh2Ga", "space_group": "P4/mbm", "property": "optical response and colour of a metal", "method": {"name": "r²SCAN", "program": "dft", "known_error": "In our tests on 21 metals, its reflectance near 633 nm missed the measured one by 4 percentage points in the median, but by 19 to 28 in copper, TiN and AuAl₂, and in an earlier test by 38 in VN."}, "notes": ["The spectrum is that of independent particles, without local fields or spin–orbit coupling. The free electrons' damping isn't calculated, but taken as 0.1 eV. The transitions between bands are smeared by 0.1 eV, and their lifetimes, which would smooth peaks and dips, are left out.", "A reflectance is a flat surface's at normal incidence, and the colour is that of its mirror reflection in daylight. They and ε are means over polarisations. The film is free-standing and has that mean ε, and the sunlight is AM1.5G. The sphere is far smaller than the wavelength, and a value for a range is a mean over photon energy.", "The lowest plasmon is taken as the first energy at which ε₁ rises through zero with an ε₂ under 2, or under 5 if that zero is sharp. The strongest peak of energy loss can lie far higher. Over 8 eV ε₁ often grazes zero, so the plasmon can be many eV wide, and another zero could have counted. Its energy hasn't been tested against measurement."], "values": {"unscreened_plasma_energy_of_free_electrons_eV": 4.33, "least_unscreened_plasma_energy_over_polarisations_eV": 2.85, "polarisation_of_plasmon_and_onset": "along c", "lowest_plasmon_eV": 13.72, "interband_onset_eV": 0.31, "reflectance_percent": {"450 nm": 49, "550 nm": 53, "633 nm": 52, "650 nm": 53}, "permittivity_at_633_nm": {"ε1": 1.7, "ε2": 14}, "interband_ε2": {"0.5 eV": 8.4, "0.75 eV": 7.4, "1 eV": 8.3, "1.25 eV": 14, "1.5 eV": 27, "2 eV": 13, "3 eV": 14, "5 eV": 7.9}, "colour_CIELAB": {"L*": 78, "a*": -2, "b*": 3, "C*": 4}, "sunlight_absorbed_by_an_opaque_piece_percent": 46, "daylight_through_a_10_nm_film_percent": 30, "width_of_hyperbolic_range_eV": 0.37, "absorption_of_a_small_sphere_in_water_um2_per_um3": {"400 to 700 nm": 20, "700 to 1350 nm": 3.8}, "mean_interband_ε2_from_800_to_2500_nm": 12}, "structure": {"cell": {"a": 6.325, "c": 4.092}, "sites": [["Mg", "4g", 0.1631, 0.6631, 0], ["Rh", "4h", 0.3556, 0.8556, 0.5], ["Ga", "2b", 0, 0, 0.5]], "relaxed_in": "r²SCAN", "starting_structure": "a calculated one from the Open Quantum Materials Database"}, "ground_state": {"method": "r²SCAN", "program": "dft", "energy_above_hull_meV_per_atom": 5, "magnetic_order": "none"}, "notes_on_the_results": {"notes": ["The free electrons' plasma energy is 4.33 eV (2.9 across c and 6.3 along c). The plasmon is given for light polarised along c, where the crystal conducts best. That polarisation's ε₁ first rises through zero at 3.15 eV, but with an ε₂ of 4.3 that is too damped to count as a plasmon. With such a loss a zero counts only if its width is under a fifth of its energy, and this one's width is 1.24 eV. The lowest zero that is sharp, or has little loss, is the plasmon at 13.72 eV.", "Up to 8 eV, the mean ε₂ of the transitions between bands has local peaks of 28 at 1.6 eV and 16 at 2.5 eV. For light polarised along c, the ε₂ of the transitions between bands first reaches 1 at 0.31 eV. A clear window, in which it stays under 1 just above the plasmon, is looked for only where the plasmon lies under 5 eV.", "At 633 nm, by axis, ε is 8.0 + 15i across c and −11 + 10i along c. Depending on the polarisation, it reflects 44% across c and 70% along c, a contrast of 26 points.", "The absorption of a small sphere of it in water has no strong, clear peak between 0.5 and 5 eV, but rises to 63 μm² per μm³ by 5 eV. The sphere's plasmon needs ε₁ near −3.5 and a small ε₂.", "From 0.76 eV to 1.13 eV the crystal is hyperbolic: ε₁ is negative for one polarisation and positive for another, and in both larger in size than ε₂. The loss matters least at 0.85 eV, where ε is 12 + 6.1i across c and −35 + 17i along c. Its lower end is set by the positive ε₁, and just beyond it ε is 7.6 + 8.3i across c. Its upper end is set by the negative ε₁, and just beyond it ε is −15 + 15i along c."]}, "run_times": {"this_property": ["r²SCAN single point with independent-particle optics (10 atoms, 350 k-points, 70 empty bands, k·p interpolation between the k-points): 9.1 min on 4 vCPUs (AMD EPYC)."]}}